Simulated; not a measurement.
{"formula": "Zr3Ni4Sb4", "space_group": "I-42m", "property": "orbital make-up of the electronic states", "method": {"name": "r²SCAN, with Löwdin's projections of the states", "program": "our DFT code", "known_error": "In our tests on 61 crystals, our DFT code and VASP agreed within 0.05 eV on a centre and 1 point on a share nine times in ten, but another choice of orbitals often changes a share by 10 to 60% of itself, and typically moves a centre by 0.1 eV, or by 0.3 for an early metal's d and 0.7 for a metal's p."}, "notes": ["Our DFT code projects the states on free atoms' orbitals, made orthogonal by Löwdin's method, and our own script averages over energy, so counts and shares are approximate.", "A shell's centre is the mean energy of the middle 80% of its filled states, over all its element's atoms, and its marks are the means around their 10% and 90% points. Its count includes its share of the bonds, so a formally empty shell has one too.", "Energies are from the valence-band top, and states are counted down to −12 eV, or −17 for Zr 4d, Sb 5s and Sb 5p. A shell may have gaps between its marks, so its centre is a mean and needn't be a level. Weight in a distant band can pull a mark far out, and the centre too.", "The shares of the highest filled and the lowest empty state are means over any states that are degenerate with them. Those within 0.3 eV can differ, since a flatter band nearby can outweigh that state.", "The rest of the states lies in shells that aren't named, such as most elements' outer s, or in no orbital, as between the atoms. Most metals' empty p shells aren't projected on, so their neighbours' counts and shares take in part of that weight.", "These states are calculated without spin–orbit coupling, which would split Sb 5p."], "caution": "The crystal's structure or ground state is in some doubt; see the notes after the results.", "structure": {"cell": {"a": 6.071, "c": 12.002}, "sites": [["Zr", "2a", 0, 0, 0], ["Zr", "4d", 0, 0.5, 0.25], ["Ni", "8i", 0.2396, 0.2396, 0.1289], ["Sb", "4c", 0, 0.5, 0], ["Sb", "4e", 0, 0, 0.2629]], "relaxed_in": "r²SCAN", "starting_structure": "a calculated one from the Open Quantum Materials Database"}, "values": {"filled_shells": {"Zr 4d": {"electrons_per_atom": 3.2, "centre_eV": -2.29, "lower_mark_eV": -5.9, "upper_mark_eV": -0.4}, "Ni 3d": {"electrons_per_atom": 8.9, "centre_eV": -1.88, "lower_mark_eV": -3.2, "upper_mark_eV": -0.8}, "Sb 5s": {"electrons_per_atom": 1.6, "centre_eV": -9.69, "lower_mark_eV": -10.4, "upper_mark_eV": -6.8}, "Sb 5p": {"electrons_per_atom": 3.7, "centre_eV": -3.02, "lower_mark_eV": -4.9, "upper_mark_eV": -0.7}}, "shares_within_0.3_eV_of_the_valence_band_top_percent": {"Zr 4d": 40, "Ni 3d": 29, "Sb 5p": 24, "the rest": 6}, "shares_within_0.3_eV_of_the_conduction_band_bottom_percent": {"Zr 4d": 40, "Ni 3d": 37, "Sb 5p": 17, "Sb 5s": 1, "the rest": 5}, "shares_of_the_highest_filled_state_percent": {"Zr 4d": 40, "Sb 5p": 38, "Ni 3d": 14, "the rest": 8}, "shares_of_the_lowest_empty_state_percent": {"Ni 3d": 43, "Zr 4d": 36, "Sb 5p": 17, "Sb 5s": 1, "the rest": 4}}, "ground_state": {"method": "r²SCAN", "program": "our DFT code", "energy_above_hull_meV_per_atom": 0, "magnetic_order": "none"}, "notes_on_the_results": {"notes": ["The remaining notes are on the crystal's structure and ground state.", "Without spin–orbit coupling, a narrow gap in r²SCAN of a compound of Sb, Te, Hg or Tl can be too wide as well as too narrow."]}, "run_times": {"this_property": ["Our DFT code, r²SCAN single point with density of states (11 atoms, 6×6×6 k-mesh, 10×10×10 k-mesh for the density of states): 36 s on 16 vCPUs (AMD EPYC)."]}}